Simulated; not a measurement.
{"material": "amorphous SiO₂/largely crystalline HfO₂ with an oxide layer of 75% Pr and 25% P", "family": "dipole layers between amorphous silica and largely crystalline hafnia", "design": {"dopant": "Pr", "codopant": "P", "share": 25}, "added_cations_1e14_per_cm2": {"P": 1.81, "Pr": 5.44}, "method": "Learned potentials made this structure. NEP89 quenched the two films, and PET-MAD relaxed them, and then, with every mass set to 25 u, melted the middle of the stack at 5000 K, held it at 3200 K for 4.5 ps, cooled it to 1400 K in 9 ps and then to 100 K, and relaxed it. r²SCAN in our DFT code at 500 eV (PAW, Γ point, dipole correction) then relaxed it for up to 12 steps, towards 0.12 eV/Å. Atoms tagged 0 stayed where the potentials put them, and those tagged 2 moved as one body. The undoped stacks' and crystalline oxides' values were calculated beforehand in our DFT code, with the same PAW files. A threshold shift is the vacuum step of a blank, which is the same stack with a layer of HfO₂, less this stack's. The learned potential is poor for open 4f shells, so it melted La in place of Pr, and only the DFT relaxation tells the two apart. There Pr is trivalent, with its 4f electrons held in the core, so their levels are left out of the gap. In trials with P alone, no chain of bonds joined the silica to the hafnia in 3 of 16 cells. The shift of such a cell is that of two separate faces with the oxide between them, and not of a bonded gate stack.", "check_against_measurements": "This method missed its check: for six elements, differences between mean shifts were 0.32 V off, where 0.25 was allowed and predicting no change gives 0.44. That supports a large change's direction, and not its size. The other quantities are unchecked. No measured shift was compared for P. No measured shift was compared for Pr.", "limits": "There is no silicon channel, gate metal or fixed charge, and the layer was put at the interface by hand. The potentials have no explicit long-range electrostatics. PET-MAD's energies favour large dipoles more than r²SCAN's do, so it probably exaggerates differences between layers. The slab's free faces can set its gap. The melt's height is fixed by an assumed volume for each oxide, which the added thickness mostly repeats.", "note": "This is one small glass. Its step scatters from glass to glass by 0.6 to 1.2 V, depending on the layer, so only the mean of many is a prediction. A state's shares are as our DFT code divides it among the atoms, and another division would give other shares.", "caution": "Some of these results are doubtful; see the notes after them.", "zero_of_the_shifts": "The blank only adds HfO₂ to HfO₂, which should shift nothing, yet its vacuum step lies 0.26 ± 0.05 V from that of the stack with no layer, for an unknown cause. So the zero of these shifts is unsure by about that much, and those from the blank were mostly more negative than the measured ones.", "threshold_shift_of_all_cells_V": {"mean": -0.484, "standard_error": 0.085, "cells": 127, "mean_from_the_stack_with_no_layer": -0.223}, "r2SCAN": {"vacuum_step_hafnia_less_silica_eV": -2.107, "slab_gap_eV": 3.901, "highest_filled_state_shares": {"O": 0.95, "Si": 0.02, "Hf": 0.01, "Pr": 0.01, "P": 0.0}, "lowest_empty_state_shares": {"O": 0.38, "Si": 0.0, "Hf": 0.62, "Pr": 0.0, "P": 0.0}, "threshold_shift_V": 1.34, "largest_force_left_eV_per_angstrom": 0.066, "dopants": {"P": {"effective_coordination_number": 3.92, "oxygen_bond_angstrom": 1.538, "share_of_its_oxygens_on_Si": 0.0, "share_of_its_oxygens_on_Hf": 0.62}, "Pr": {"effective_coordination_number": 5.79, "oxygen_bond_angstrom": 2.434, "share_of_its_oxygens_on_Si": 0.4, "share_of_its_oxygens_on_Hf": 0.48}}, "Si_O_Si_bridges": 43, "oxygens_on_one_Si": 10, "O_O_bonds": 0}, "structure_from_the_learned_potentials": {"cell_angstrom": [10.5, 10.5, 30.0], "elements": "O Si Si O O Si Si O O Si O O O O O O Si Si O O O O O Si O O O O O Si O O Si Si Si O O O O O Si O Si O O Si O Si O O O O O O Si Si Si O Si O Si O O O O O Si Si Si O O O O O Hf O O O O O Hf O Hf O Hf O O O O Hf O O O O O Hf O Hf Hf O Hf O O Hf Hf O O O O Hf O O Hf O O Hf Hf O Hf Hf O Hf Hf O O O Hf O O O O Hf O Hf O O Hf Hf O O O O O O Pr O O Pr O P Pr O O O O O O Pr Pr O O P Pr O O O", "tags": "1000100101101101111100110000111110100111001011001001100111001011001001112222122121212212112222211222212112121122122112121111112121122112221111111111111111111111111111", "positions_angstrom": [[10.008, 5.533, 11.509], [0.858, 0.258, 6.755], [0.683, 7.931, 6.407], [0.767, 7.976, 8.037], [5.184, 1.491, 12.244], [5.648, 7.048, 6.662], [1.409, 3.101, 6.82], [4.7, 5.909, 12.591], [6.904, 7.275, 5.609], [2.884, 0.728, 15.959], [10.395, 9.309, 13.027], [8.52, 2.298, 8.282], [3.486, 1.881, 10.121], [4.14, 1.067, 14.966], [2.857, 6.079, 8.127], [4.409, 10.0, 10.735], [3.259, 6.579, 13.061], [4.823, 1.126, 10.726], [8.542, 7.718, 11.087], [2.157, 8.886, 10.094], [10.346, 3.455, 6.562], [1.143, 9.414, 5.873], [3.344, 6.952, 14.621], [9.826, 10.017, 11.705], [4.306, 6.373, 6.006], [8.108, 4.556, 7.061], [7.948, 8.412, 7.694], [8.141, 2.042, 5.809], [8.143, 10.079, 11.727], [7.479, 2.512, 9.602], [8.427, 1.89, 13.603], [1.743, 6.143, 10.421], [6.191, 6.597, 12.765], [8.178, 8.204, 6.073], [7.354, 8.808, 11.129], [1.36, 10.481, 8.278], [1.685, 6.778, 5.879], [8.328, 2.662, 10.996], [6.65, 9.18, 9.723], [3.297, 8.115, 12.373], [8.206, 0.493, 6.363], [6.148, 6.028, 7.81], [9.319, 2.308, 12.264], [6.993, 0.261, 7.458], [10.287, 3.402, 12.974], [3.551, 8.614, 10.802], [1.627, 2.932, 8.407], [8.802, 3.104, 6.886], [10.214, 9.494, 10.18], [5.395, 8.51, 7.391], [6.852, 3.969, 9.312], [10.253, 1.083, 11.755], [4.14, 7.226, 10.107], [9.749, 0.4, 6.877], [2.838, 5.842, 6.533], [2.55, 3.168, 9.782], [8.596, 6.116, 11.006], [7.328, 5.687, 11.999], [6.639, 9.308, 8.126], [1.596, 1.596, 6.187], [1.081, 5.106, 11.505], [2.412, 4.269, 6.247], [6.214, 8.14, 12.114], [6.184, 1.499, 9.821], [9.667, 7.594, 5.884], [8.064, 9.692, 5.368], [3.165, 5.983, 9.664], [0.899, 9.18, 9.128], [7.376, 5.182, 8.378], [8.408, 5.878, 9.409], [1.988, 5.57, 12.821], [3.629, 4.425, 9.81], [4.544, 6.584, 22.82], [4.214, 8.333, 24.631], [3.066, 10.084, 24.206], [7.023, 4.834, 24.585], [8.648, 5.325, 20.12], [9.467, 8.336, 24.629], [7.066, 10.087, 22.626], [0.976, 8.359, 17.26], [0.402, 1.334, 23.099], [0.644, 4.775, 20.885], [5.659, 4.833, 23.107], [6.12, 9.911, 18.68], [3.069, 3.083, 24.203], [1.771, 4.839, 24.582], [9.335, 1.014, 16.877], [7.072, 6.578, 22.624], [3.459, 0.859, 17.482], [7.157, 9.998, 20.553], [4.542, 3.084, 22.812], [4.54, 10.086, 22.821], [9.793, 6.587, 22.816], [1.769, 1.334, 24.572], [9.466, 4.839, 24.632], [1.809, 10.189, 20.53], [3.14, 4.829, 20.719], [8.322, 6.584, 24.209], [5.657, 1.336, 23.11], [9.464, 1.33, 24.627], [8.32, 3.085, 24.214], [8.734, 8.908, 17.261], [1.816, 3.088, 22.619], [2.135, 3.072, 20.51], [10.049, 1.401, 18.797], [7.072, 3.084, 22.627], [1.415, 1.398, 15.688], [9.792, 3.088, 22.823], [0.554, 1.381, 20.886], [7.568, 10.492, 17.214], [9.786, 10.084, 22.81], [7.025, 8.334, 24.577], [10.06, 4.787, 18.961], [1.816, 10.081, 22.618], [1.821, 6.583, 22.619], [4.658, 4.956, 19.28], [7.246, 6.586, 20.551], [4.211, 1.338, 24.631], [4.847, 8.296, 18.859], [3.068, 6.583, 24.207], [6.156, 6.721, 18.828], [4.525, 1.111, 19.206], [1.903, 6.438, 20.573], [6.68, 10.439, 15.484], [4.311, 5.308, 17.256], [8.417, 0.583, 19.443], [0.407, 4.838, 23.104], [4.777, 8.082, 16.876], [1.773, 8.336, 24.576], [8.705, 3.178, 18.212], [0.96, 8.31, 20.881], [8.32, 10.083, 24.208], [7.022, 1.338, 24.586], [10.07, 8.265, 18.629], [5.869, 8.353, 20.911], [4.213, 4.83, 24.626], [0.406, 8.337, 23.101], [5.654, 8.335, 23.107], [8.455, 8.3, 20.114], [5.815, 0.999, 20.845], [5.822, 5.135, 20.942], [0.775, 3.082, 18.914], [0.378, 4.865, 16.682], [3.079, 1.301, 20.682], [0.236, 9.481, 15.294], [6.507, 1.784, 18.022], [3.945, 3.06, 19.197], [6.382, 6.021, 16.493], [3.518, 9.65, 19.579], [7.206, 3.114, 17.696], [10.055, 2.897, 15.164], [8.779, 5.128, 15.317], [7.175, 3.293, 16.176], [2.617, 9.629, 15.525], [6.491, 4.251, 18.381], [0.006, 6.975, 15.35], [0.689, 6.46, 18.959], [4.725, 9.085, 14.69], [6.157, 1.953, 14.172], [1.455, 3.616, 10.924], [9.099, 6.306, 17.492], [9.8, 5.892, 16.127], [2.466, 6.688, 16.729], [0.471, 10.144, 18.972], [3.43, 6.857, 19.275], [6.334, 6.899, 14.347]]}, "structure_after_r2SCAN": {"cell_angstrom": [10.5, 10.5, 30.0], "elements": "O Si Si O O Si Si O O Si O O O O O O Si Si O O O O O Si O O O O O Si O O Si Si Si O O O O O Si O Si O O Si O Si O O O O O O Si Si Si O Si O Si O O O O O Si Si Si O O O O O Hf O O O O O Hf O Hf O Hf O O O O Hf O O O O O Hf O Hf Hf O Hf O O Hf Hf O O O O Hf O O Hf O O Hf Hf O Hf Hf O Hf Hf O O O Hf O O O O Hf O Hf O O Hf Hf O O O O O O Pr O O Pr O P Pr O O O O O O Pr Pr O O P Pr O O O", "tags": "1000100101101101111100110000111110100111001011001001100111001011001001112222122121212212112222211222212112121122122112121111112121122112221111111111111111111111111111", "positions_angstrom": [[10.019, 5.536, 11.447], [0.858, 0.258, 6.755], [0.683, 7.931, 6.407], [0.767, 7.976, 8.037], [5.187, 1.465, 12.148], [5.648, 7.048, 6.662], [1.409, 3.101, 6.82], [4.684, 5.869, 12.434], [6.904, 7.275, 5.609], [2.806, 0.656, 15.724], [10.376, 9.281, 12.945], [8.52, 2.298, 8.282], [3.482, 1.849, 10.059], [4.081, 0.979, 14.773], [2.857, 6.079, 8.127], [4.4, 9.978, 10.66], [3.255, 6.52, 12.954], [4.82, 1.1, 10.644], [8.54, 7.722, 11.08], [2.128, 8.863, 10.112], [10.346, 3.455, 6.562], [1.143, 9.414, 5.873], [3.386, 6.876, 14.504], [9.812, 10.015, 11.649], [4.306, 6.373, 6.006], [8.108, 4.556, 7.061], [7.948, 8.412, 7.694], [8.141, 2.042, 5.809], [8.129, 10.082, 11.705], [7.463, 2.503, 9.574], [8.458, 1.88, 13.554], [1.792, 6.109, 10.442], [6.163, 6.583, 12.641], [8.178, 8.204, 6.073], [7.355, 8.809, 11.103], [1.36, 10.481, 8.278], [1.685, 6.778, 5.879], [8.309, 2.645, 10.964], [6.65, 9.194, 9.712], [3.31, 8.082, 12.316], [8.206, 0.493, 6.363], [6.148, 6.028, 7.81], [9.324, 2.3, 12.198], [6.993, 0.261, 7.458], [10.296, 3.415, 12.866], [3.554, 8.596, 10.742], [1.627, 2.932, 8.407], [8.802, 3.104, 6.886], [10.177, 9.495, 10.128], [5.395, 8.51, 7.391], [6.852, 3.969, 9.312], [10.252, 1.075, 11.693], [4.156, 7.222, 10.048], [9.749, 0.4, 6.877], [2.838, 5.842, 6.533], [2.567, 3.15, 9.755], [8.607, 6.124, 10.964], [7.316, 5.679, 11.916], [6.639, 9.308, 8.126], [1.596, 1.596, 6.187], [1.073, 5.056, 11.485], [2.412, 4.269, 6.247], [6.174, 8.137, 12.031], [6.174, 1.485, 9.748], [9.667, 7.594, 5.884], [8.064, 9.692, 5.368], [3.192, 5.953, 9.65], [0.899, 9.18, 9.128], [7.376, 5.182, 8.378], [8.422, 5.897, 9.372], [1.973, 5.512, 12.812], [3.657, 4.396, 9.78], [4.41, 6.534, 22.516], [4.08, 8.283, 24.327], [2.932, 10.034, 23.901], [6.889, 4.784, 24.281], [8.524, 5.271, 19.841], [9.333, 8.287, 24.324], [6.932, 10.037, 22.321], [0.94, 8.314, 17.11], [0.268, 1.284, 22.794], [0.513, 4.715, 20.598], [5.525, 4.783, 22.802], [6.023, 9.854, 18.405], [2.935, 3.034, 23.898], [1.637, 4.789, 24.277], [9.248, 0.962, 16.584], [6.938, 6.528, 22.319], [3.341, 0.817, 17.257], [7.044, 9.94, 20.262], [4.408, 3.034, 22.508], [4.406, 10.037, 22.516], [9.659, 6.538, 22.511], [1.635, 1.284, 24.267], [9.332, 4.789, 24.327], [1.685, 10.137, 20.222], [3.003, 4.773, 20.443], [8.188, 6.534, 23.904], [5.523, 1.286, 22.806], [9.33, 1.28, 24.322], [8.186, 3.035, 23.909], [8.706, 8.875, 16.998], [1.682, 3.038, 22.315], [2.007, 3.018, 20.213], [9.93, 1.356, 18.531], [6.938, 3.035, 22.323], [1.339, 1.347, 15.479], [9.658, 3.038, 22.519], [0.421, 1.342, 20.593], [7.493, 10.412, 16.967], [9.652, 10.034, 22.506], [6.891, 8.284, 24.273], [9.931, 4.73, 18.682], [1.682, 10.031, 22.314], [1.687, 6.534, 22.314], [4.523, 4.891, 19.009], [7.126, 6.534, 20.261], [4.077, 1.289, 24.327], [4.727, 8.244, 18.585], [2.934, 6.533, 23.902], [6.044, 6.671, 18.552], [4.4, 1.06, 18.953], [1.785, 6.378, 20.279], [6.624, 10.335, 15.24], [4.193, 5.185, 17.011], [8.286, 0.557, 19.16], [0.273, 4.788, 22.8], [4.68, 8.019, 16.632], [1.639, 8.286, 24.271], [8.581, 3.151, 17.842], [0.81, 8.254, 20.556], [8.186, 10.033, 23.903], [6.888, 1.288, 24.282], [9.996, 8.187, 18.395], [5.742, 8.302, 20.626], [4.079, 4.78, 24.322], [0.272, 8.288, 22.796], [5.52, 8.285, 22.802], [8.328, 8.261, 19.852], [5.704, 0.955, 20.567], [5.691, 5.103, 20.669], [0.654, 3.033, 18.607], [0.291, 4.853, 16.43], [2.94, 1.245, 20.41], [0.14, 9.51, 15.188], [6.411, 1.731, 17.678], [3.803, 2.998, 18.94], [6.274, 5.943, 16.282], [3.404, 9.595, 19.326], [7.055, 3.096, 17.422], [10.054, 2.876, 15.047], [8.69, 5.108, 15.075], [6.912, 3.406, 15.926], [2.512, 9.572, 15.307], [6.379, 4.174, 18.22], [-0.066, 6.978, 15.153], [0.592, 6.365, 18.672], [4.64, 9.02, 14.473], [6.148, 1.856, 14.074], [1.482, 3.585, 10.902], [8.986, 6.279, 17.244], [9.703, 5.881, 15.876], [2.357, 6.615, 16.495], [0.342, 10.123, 18.685], [3.312, 6.8, 18.99], [6.276, 6.904, 14.212]]}, "notes_on_the_results": {"known_limit": "Where our DFT code holds a lanthanide's 4f shell in the core, it uses pslibrary's PAW files with an added f projector. That projector was set by agreement with VASP, so a repeat in VASP isn't wholly independent. "}, "run_times": ["melt and quench of 2 cells with the learned potential PET-MAD, 64 runs (166 atoms): 2,110 to 5,185 s each on 4 vCPUs (AMD EPYC, Intel Xeon).", "r²SCAN relaxation in our DFT code, 127 runs (166 atoms): 153 to 1,042 s each on 16 vCPUs (AMD EPYC, Intel Xeon).", "HSE06 single point in our DFT code, 4 runs (166 atoms): 473 to 722 s each on 16 vCPUs (AMD EPYC)."]}